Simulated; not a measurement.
{"formula": "Mg4MnAu5", "space_group": "P4/mmm", "property": "relaxed structure and formation energy", "method": {"name": "r²SCAN", "program": "our DFT code", "known_error": "On magnetic metals in our tests, it missed measured formation enthalpies by 0.08 eV per atom and volumes by 2% on average. Its competing phases and elements may have used any of our builds. Put on one zero, their energies agreed within 0.13 meV per atom in nine of ten, but about one magnetic run in fifty ended in another state."}, "notes": ["A learned potential took the relaxation's first steps, and DFT finished it. No distortion of lower symmetry was looked for, except any that an order of spins or orbitals brings, so the crystal may be unstable against one.", "The values with spin–orbit coupling rest on a further run, with no atom moved and the spins started along c. All the others leave it out. In our tests on six compounds, our DFT code and VASP differed by 0.01 eV per atom on average in the coupling's effect on the formation energy.", "The hull is built from a list of measured and predicted phases of these elements, in the same method. Most of those were relaxed by a learned potential and then loosely by DFT, which in a few left the potential's cell as it was.", "In our tests the cohesive energies of 22 transition metals missed by 0.4 eV per atom on average, and a compound carries its elements' errors in proportion.", "The states at the Fermi level are averaged over about 0.1 eV.", "A label such as Mg1 counts that element's sites, in the structure's order.", "The formation energy is relative to hcp Mg, antiferromagnetic δ-Mn (lower in r²SCAN than its usual form) and fcc Au.", "Our list of phases has no other structure of this formula, so none was compared.", "r²SCAN can give a metal moments that are too large, or that the real one lacks, and can choose the wrong order."], "values": {"formation_energy_eV_per_atom": -0.549, "energy_above_hull_meV_per_atom": 8, "cohesive_energy_eV_per_atom": 3.27, "band_gap_eV": 0.0, "states_at_fermi_level_per_eV_per_atom": 0.29, "unenhanced_sommerfeld_coefficient_mJ_per_K2_per_mol_of_atoms": 0.69, "density_g_per_cm3": 10.91, "volume_Å3_per_atom": 17.31, "magnetic_order": "antiferromagnetic", "kind_of_order_is_decided_in_this_method": true, "net_moment_μB_per_formula_unit": 0.0, "formation_energy_with_spin_orbit_eV_per_atom": -0.559, "band_gap_with_spin_orbit_eV": 0.0, "states_at_fermi_level_with_spin_orbit_per_eV_per_atom": 0.29, "dimensions_of_bonding": 3, "is_polar": false, "nearest_neighbours_Å": {"Mn–Au": 2.78, "Mg–Au": 2.83}, "neighbours": {"Mg1": "8 Au (4 at 2.83 and 4 at 2.84 Å), 1 Mn at 3.21 Å and 5 Mg (4 at 3.26 and 1 at 3.31 Å)", "Mg2": "8 Au at 2.83 Å and 6 Mg (4 at 3.26, 1 at 3.28 and 1 at 3.31 Å)", "Mn": "8 Au at 2.78 Å, 2 Mg at 3.21 Å and 4 Mn at 3.26 Å", "Au1": "8 Mg at 2.83 Å and 6 Au (4 at 3.26 and 2 at 3.29 Å)", "Au2": "4 Mn at 2.78 Å, 4 Mg at 2.83 Å and 6 Au (1 at 3.13, 4 at 3.26 and 1 at 3.31 Å)", "Au3": "8 Mg (4 at 2.83 and 4 at 2.84 Å) and 6 Au (4 at 3.26, 1 at 3.29 and 1 at 3.31 Å)"}, "lowest_mixture_of_other_formulas": [{"formula": "MgAu", "space_group": "Pm-3m", "share_of_atoms": 0.8, "formation_energy_eV_per_atom": -0.61, "structure_is_from": "the Materials Project"}, {"formula": "MnAu", "space_group": "P4/mmm", "share_of_atoms": 0.2, "formation_energy_eV_per_atom": -0.345, "structure_is_from": "the Materials Project"}], "energy_above_that_mixture_meV_per_atom": 8}, "structure": {"cell": {"a": 3.255, "c": 16.331}, "sites": [["Mg", "2g", 0, 0, 0.1967], ["Mg", "2g", 0, 0, 0.3995], ["Mn", "1a", 0, 0, 0], ["Au", "1d", 0.5, 0.5, 0.5], ["Au", "2h", 0.5, 0.5, 0.0958], ["Au", "2h", 0.5, 0.5, 0.2984]], "relaxed_in": "r²SCAN", "before_relaxation": {"source": "a calculated one from the Alexandria database", "space_group": "P4/mmm", "cell": {"a": 3.317, "c": 16.134}, "sites": [["Mg", "2g", 0, 0, 0.1954], ["Mg", "2g", 0, 0, 0.399], ["Mn", "1a", 0, 0, 0], ["Au", "1d", 0.5, 0.5, 0.5], ["Au", "2h", 0.5, 0.5, 0.0948], ["Au", "2h", 0.5, 0.5, 0.2975]]}}, "run_times": {"relaxation_and_ground_state": ["The learned potential PET-OMat, first guess at the structure, which DFT may not use (10 atoms): 7 s on 4 vCPUs (AMD EPYC).", "Our DFT code, r²SCAN single point, 4 runs (10 atoms, spin-polarised): from 10 s (50 k-points) to 28 s (484 k-points) on 4 vCPUs (AMD EPYC), summing to 82 s.", "Our DFT code, r²SCAN single point, 10 runs (spin-polarised): from 8 s (10 atoms, 576 k-points, light settings) to 53 s (40 atoms, 108 k-points, light settings) on 16 vCPUs (AMD EPYC), summing to 4.2 min.", "Our DFT code, r²SCAN relaxation (10 atoms, 256 k-points, spin-polarised, 5 steps): 15 s on 16 vCPUs (AMD EPYC).", "Our DFT code, r²SCAN single point with band energies (20 atoms, 242 k-points, bands at 108 k-points, spin-polarised): 51 s on 16 vCPUs (AMD EPYC).", "Our DFT code, r²SCAN single point with density of states (20 atoms, 81 k-points, 648-point k-mesh for the density of states, spin-polarised): 34 s on 16 vCPUs (AMD EPYC).", "Our DFT code, r²SCAN+SOC single point with density of states (20 atoms, 81 k-points, 648-point k-mesh for the density of states): 2.1 min on 16 vCPUs (AMD EPYC).", "Together these used 2.2 vCPU-hours."]}}